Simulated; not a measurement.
{"formula": "C4H6Mn2O6", "space_group": "P2_1/c", "property": "band gap", "method": {"name": "HSE06, without phonons or spin–orbit coupling", "program": "dft", "known_error": "We have no test on such salts of divalent manganese, and in our tests on ten ionic halides without moments, to which it gave 4 to 6 eV, HSE06 was 1.1 to 2.6 eV narrower than the measured band gap."}, "notes": ["HSE06's band edges were sought on its k-mesh, at points where the ground state's bands lie at or near their edges, and where its own levels pointed to a narrower gap. So a place that symmetry doesn't fix is usually taken from those bands, and is only rough.", "Excitations within a partly filled d shell can absorb light far below this gap.", "Coordinates of k are in the reciprocal axes of the conventional cell.", "The remaining notes are on the crystal's structure and ground state.", "r²SCAN+U+rVV10 can choose the wrong magnetic order, or give one to a crystal that really has none."], "structure": {"cell": {"a": 7.911, "b": 7.407, "c": 5.836, "beta": 92.06}, "sites": [["Mn", "4e", 0.0267, 0.1017, 0.2571], ["H", "4e", 0.194, 0.6851, 0.9247], ["H", "4e", 0.4357, 0.6917, 0.55], ["H", "4e", 0.4926, 0.5297, 0.7585], ["C", "4e", 0.3009, 0.1414, 0.9113], ["C", "4e", 0.4816, 0.0762, 0.9154], ["O", "4e", 0.0746, 0.6596, 0.9097], ["O", "4e", 0.1842, 0.0263, 0.9448], ["O", "4e", 0.2736, 0.1945, 0.3725]], "relaxed_in": "r²SCAN+U+rVV10 (U = 1.7 eV on Mn)", "starting_structure": "a measured one from the Crystallography Open Database"}, "values": {"band_gap_eV": 4.64, "gap_type": "indirect", "valence_top_at": "zone-boundary point k = (0.5, 0.5, 0)", "conduction_bottom_at": "near k = (0.06, 0.06, −0.18)", "least_direct_gap_eV": 4.77, "least_direct_gap_at": "near k = (0.06, 0.06, −0.18)", "sizes_of_the_largest_moments_within_atomic_spheres_μB": {"Mn": 4.26}}, "ground_state": {"method": "r²SCAN+U+rVV10", "program": "dft", "energy_above_hull_meV_per_atom": 76, "band_gap_eV": 3.49, "magnetic_order": "antiferromagnetic"}, "run_times": {"this_property": ["HSE06 single point with band energies (36 atoms, 16 k-points, bands at 2 k-points, spin-polarised): 70 s on 16 vCPUs (AMD EPYC)."]}}